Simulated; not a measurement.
{"formula": "C18H18GeSn", "space_group": "P-1", "property": "Mössbauer parameters", "of": {"nucleus": "119Sn"}, "method": {"name": "r²SCAN+rVV10", "program": "dft", "known_error": "In our tests its isomer shifts missed 27 measured ones by 0.12 mm/s on average, and its splittings were typically a quarter off, and too large for tin(II)."}, "notes": ["The parameters are for atoms at rest. Velocities are for the γ ray of 23.87 keV. The splitting has the sign of eQVzz, for the excited level's tabulated quadrupole moment Q of −132 mb (Stone, IAEA, INDC(NDS)-0833, 2021).", "The isomer shift is against CaSnO₃ or SnO₂, from the density at the nucleus by a straight line that is fitted to the measured shifts of 27 sites. How well it ranks similar crystals hasn't been tested.", "Spin–orbit coupling is left out, which can move the gradients at and beside Sn. In our tests it moved some heavy elements' by next to nothing, and Bi's in Bi₂Se₃ by over half.", "The remaining notes are on the crystal's structure and ground state.", "In a crystal of molecules, the gap in r²SCAN+rVV10 was typically 35 to 45% narrower than by G₀W₀ in our tests."], "structure": {"cell": {"a": 9.561, "b": 9.624, "c": 10.411, "alpha": 73.12, "beta": 64.61, "gamma": 73.88}, "sites": [["Sn", "2i", 0.1544, 0.2055, 0.074], ["Ge", "2i", 0.2813, 0.3894, 0.111], ["C", "2i", 0.0949, 0.7198, 0.8314], ["C", "2i", 0.0907, 0.221, 0.8036], ["C", "2i", 0.1238, 0.2129, 0.6617], ["C", "2i", 0.1545, 0.5869, 0.7819], ["C", "2i", 0.1808, 0.9819, 0.3455], ["C", "2i", 0.201, 0.8046, 0.8154], ["C", "2i", 0.2103, 0.1828, 0.8575], ["C", "2i", 0.2136, 0.9931, 0.1987], ["C", "2i", 0.2132, 0.8468, 0.4322], ["C", "2i", 0.2817, 0.8658, 0.1399], ["C", "2i", 0.2797, 0.7206, 0.3725], ["C", "2i", 0.2779, 0.1673, 0.572], ["C", "2i", 0.3144, 0.7304, 0.2264], ["C", "2i", 0.3161, 0.5393, 0.7175], ["C", "2i", 0.3623, 0.757, 0.7517], ["C", "2i", 0.3644, 0.1354, 0.7666], ["C", "2i", 0.3979, 0.1285, 0.6244], ["C", "2i", 0.4199, 0.6248, 0.7023], ["H", "2i", 0.0301, 0.7421, 0.128], ["H", "2i", 0.0292, 0.2422, 0.6221], ["H", "2i", 0.0754, 0.5185, 0.7925], ["H", "2i", 0.1273, 0.079, 0.3944], ["H", "2i", 0.1589, 0.9094, 0.8509], ["H", "2i", 0.1872, 0.8398, 0.5458], ["H", "2i", 0.2201, 0.3823, 0.275], ["H", "2i", 0.2382, 0.5491, 0.0408], ["H", "2i", 0.3089, 0.8709, 0.0261], ["H", "2i", 0.3045, 0.6155, 0.4404], ["H", "2i", 0.3045, 0.1619, 0.4611], ["H", "2i", 0.3601, 0.4357, 0.6797], ["H", "2i", 0.3677, 0.6324, 0.1794], ["H", "2i", 0.4428, 0.8242, 0.7399], ["H", "2i", 0.4602, 0.1057, 0.8047], ["H", "2i", 0.4598, 0.3485, 0.0589], ["H", "2i", 0.4541, 0.4103, 0.3487], ["H", "2i", 0.4818, 0.9057, 0.4459]], "relaxed_in": "r²SCAN+rVV10", "starting_structure": "a measured one from the Crystallography Open Database"}, "values": {"sites": {"Sn": {"isomer_shift_mm_per_s": 1.34, "quadrupole_splitting_mm_per_s": -0.37, "Vzz_1e21_V_per_m2": 4.48, "asymmetry": 0.08, "Vzz_axis": "at 56° to its shortest bond (to C)"}}}, "ground_state": {"method": "r²SCAN+rVV10", "program": "dft", "energy_above_hull_meV_per_atom": 218, "magnetic_order": "none"}, "notes_on_the_results": {"notes": ["By Löwdin's projections, Sn's valence shell holds 1.10 s and 2.06 p electrons, of which the p orbital along the axis of Vzz holds 0.73 electrons, and the two across it 0.66 each on average. These counts move charge from anions to cations, so they compare only between sites with like neighbours, and to about 0.03 electron. In our tests an imbalance of under 0.2 electron followed the gradient poorly. In a few test crystals an s electron was worth about +3.6 mm/s of shift, and a p electron −0.4."]}, "run_times": {"this_property": ["r²SCAN+rVV10 single point with electric field gradients (76 atoms, 48 k-points): 23 s on 16 vCPUs (AMD EPYC).", "r²SCAN+rVV10 single point (76 atoms, 48 k-points): 64 s on 16 vCPUs (Intel Xeon).", "Together these used 23 vCPU-minutes."]}}